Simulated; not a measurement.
{"formula": "Sr2ScWO6", "space_group": "P-1", "property": "Bader charges", "method": {"name": "r²SCAN+U (U = 3 eV on W), with Bader's analysis of the density", "program": "our DFT code", "known_error": "In our tests on over 100 crystals, our DFT code's and VASP's mean charges of an element differed by 0.01 e in the median, and by about 0.3 e at most, in perchlorates, where our DFT code's match a calculation with all the electrons."}, "notes": ["A Bader charge is not an oxidation state: in a salt it's usually smaller, and in an alloy it also counts how the atoms share the space.", "Our own script averages the atoms' charges, and gives any maximum of the density on a bond between two like atoms of a non-metal or metalloid to those atoms.", "The values leave out spin–orbit coupling.", "The remaining notes are on the crystal's structure and ground state.", "The crystal's structure is within 0.1 Å of space group C2/m.", "The gap in r²SCAN+U may be too narrow, but a U on Mo or W can also open a gap in a crystal that is really a metal.", "The magnetic orders were compared without spin–orbit coupling, which is strong on W, and can change which is lowest.", "r²SCAN+U can choose the wrong magnetic order, or give one to a crystal that really has none.", "A U can give moments to a compound with one d electron that really has none, as it does the metal SrVO₃, and VO₂, whose ions really pair.", "With a U, an order of the d orbitals can distort a crystal far more than it really does."], "caution": "The crystal's structure or ground state is in some doubt; see the notes after the results.", "structure": {"cell": {"a": 5.654, "b": 5.661, "c": 5.662, "alpha": 119.35, "beta": 118.98, "gamma": 91.38}, "sites": [["Sr", "2i", 0.2424, 0.7507, 0.4921], ["Sc", "1a", 0, 0, 0], ["W", "1e", 0.5, 0.5, 0], ["O", "2i", 0.2173, 0.7085, 0.9989], ["O", "2i", 0.2219, 0.2203, 0.5089], ["O", "2i", 0.3266, 0.2589, 0.0603]], "relaxed_in": "r²SCAN+U (U = 3 eV on W)", "starting_structure": "a calculated one from the Alexandria database"}, "values": {"mean_charges_e": {"Sr": 1.63, "Sc": 2.09, "W": 2.86, "O": -1.37}, "mean_basin_volumes_Å3": {"Sr": 16.1, "Sc": 8.1, "W": 9.4, "O": 13.3}}, "ground_state": {"method": "r²SCAN+U", "program": "our DFT code", "energy_above_hull_meV_per_atom": 0, "magnetic_order": "antiferromagnetic"}, "notes_on_the_results": {"notes": ["The remaining notes are on the crystal's structure and ground state.", "The crystal's relaxation began in space group C2/m with 10 atoms in the primitive cell, and didn't keep that symmetry.", "The lowest calculated mixture of competing phases rests on the fitted energy of W, with which that metal's compounds are usually off by 0.1 eV for each of its atoms, and seldom by over 0.3. Alloys and other metal-rich compounds of W are left out in r²SCAN+U, and one of them might lower the mixture.", "The pattern of the opposed spins is in doubt, since the order that was lowest in rougher runs seems to lack a change of structure by which the ground state gained."]}, "run_times": {"this_property": ["Our DFT code, r²SCAN+U single point with Bader charges (20 atoms, 192 k-points, spin-polarised): 93 s on 16 vCPUs (AMD EPYC)."]}}